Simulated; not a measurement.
{"material": "amorphous SiO₂/largely crystalline HfO₂ with an oxide layer of 75% Rb and 25% Y", "family": "dipole layers between amorphous silica and largely crystalline hafnia", "design": {"dopant": "Rb", "codopant": "Y", "share": 25}, "added_cations_1e14_per_cm2": {"Rb": 5.44, "Y": 1.81}, "method": "Learned potentials made this structure. NEP89 quenched the two films, and PET-MAD relaxed them, and then, with every mass set to 25 u, melted the middle of the stack at 5000 K, held it at 3200 K for 4.5 ps, cooled it to 1400 K in 9 ps and then to 100 K, and relaxed it. r²SCAN at 500 eV (PAW, Γ point, dipole correction) then relaxed it for up to 12 steps, towards 0.12 eV/Å. Atoms tagged 0 stayed where the potentials put them, and those tagged 2 moved as one body. The undoped stacks' and crystalline oxides' values were calculated beforehand in the DFT code, with the same PAW files. A threshold shift is the vacuum step of a blank, which is the same stack with a layer of HfO₂, less this stack's.", "check_against_measurements": "This method missed its check: for six elements, differences between mean shifts were 0.32 V off, where 0.25 was allowed and predicting no change gives 0.44. That supports a large change's direction, and not its size. The other quantities are unchecked. No measured shift was compared for Rb. Measured with Y alone, in other stacks: −0.14 V for 0.1 nm of its oxide, and −0.22 V for 0.7 nm (Zheng et al., IEEE Transactions on Electron Devices, 2022).", "limits": "There is no silicon channel, gate metal or fixed charge, and the layer was put at the interface by hand. The potentials have no explicit long-range electrostatics. PET-MAD's energies favour large dipoles more than r²SCAN's do, so it probably exaggerates differences between layers. The slab's free faces can set its gap. The melt's height is fixed by an assumed volume for each oxide, which the added thickness mostly repeats.", "note": "This is one small glass. Its step scatters from glass to glass by 0.6 to 1.2 V, depending on the layer, so only the mean of many is a prediction. A state's shares are as the DFT code divides it among the atoms, and another division would give other shares.", "zero_of_the_shifts": "The blank only adds HfO₂ to HfO₂, which should shift nothing, yet its vacuum step lies 0.26 ± 0.05 V from that of the stack with no layer, for an unknown cause. So the zero of these shifts is unsure by about that much, and those from the blank were mostly more negative than the measured ones.", "threshold_shift_of_all_cells_V": {"mean": -1.668, "standard_error": 0.107, "cells": 122, "mean_from_the_stack_with_no_layer": -1.406}, "r2SCAN": {"vacuum_step_hafnia_less_silica_eV": -0.636, "slab_gap_eV": 3.347, "highest_filled_state_shares": {"Si": 0.0, "O": 0.94, "Hf": 0.05, "Rb": 0.01, "Y": 0.0}, "lowest_empty_state_shares": {"Si": 0.24, "O": 0.64, "Hf": 0.02, "Rb": 0.08, "Y": 0.02}, "threshold_shift_V": -0.98, "largest_force_left_eV_per_angstrom": 0.119, "dopants": {"Rb": {"effective_coordination_number": 5.88, "oxygen_bond_angstrom": 2.943, "share_of_its_oxygens_on_Si": 0.46, "share_of_its_oxygens_on_Hf": 0.64}, "Y": {"effective_coordination_number": 5.64, "oxygen_bond_angstrom": 2.26, "share_of_its_oxygens_on_Si": 0.46, "share_of_its_oxygens_on_Hf": 0.62}}, "Si_O_Si_bridges": 45, "oxygens_on_one_Si": 6, "O_O_bonds": 0}, "structure_from_the_learned_potentials": {"cell_angstrom": [10.5, 10.5, 29.0], "elements": "Si O Si O O O O O O Si O O O O Si Si O Si O Si O O O O Si O Si Si O O Si O O Si Si Si O O O Si O Si O O O Si Si Si Si O O O O O O O O O O O Si Si O O Si O O Si O O O O Hf O O O O O O O O O O O Hf Hf Hf O Hf O O O O O Hf Hf O O Hf O Hf O O O Hf O O O O Hf Hf O O Hf O O O O Hf Hf O O Hf Hf O O Hf O O Hf O O O Hf Hf O O O Hf O Hf O Hf O Rb O Y Rb Rb O O Rb Rb O O Rb O Y", "tags": "11101010110010101110000110000110000010011010110111100110111000100001110011112122211211121222111221212222121122212221211121121112211112211221222211111111111111", "positions_angstrom": [[6.144, 0.506, 12.82], [2.075, 2.66, 10.201], [2.764, 8.686, 11.699], [9.895, 1.526, 6.062], [4.208, 3.827, 11.806], [2.95, 8.216, 5.339], [3.612, 8.709, 13.12], [3.954, 6.67, 8.764], [7.494, 0.534, 13.647], [1.546, 0.781, 12.903], [7.539, 0.433, 5.293], [5.524, 9.154, 5.264], [1.772, 7.397, 11.711], [8.316, 4.594, 7.705], [6.858, 8.932, 10.664], [4.426, 3.384, 8.587], [8.527, 9.412, 16.111], [7.212, 4.596, 8.954], [2.252, 2.255, 12.71], [0.412, 2.685, 6.604], [1.203, 8.597, 7.251], [1.874, 0.763, 8.229], [1.94, 2.366, 6.188], [7.699, 5.903, 9.786], [8.317, 6.293, 11.28], [10.326, 4.081, 6.039], [7.068, 9.426, 5.734], [8.041, 10.284, 8.334], [0.317, 2.795, 8.233], [5.892, 8.232, 9.61], [3.708, 9.901, 14.289], [9.375, 7.399, 7.285], [2.1, 6.208, 6.834], [9.219, 7.242, 5.667], [4.06, 9.236, 5.994], [2.875, 1.327, 7.039], [4.836, 0.461, 13.77], [3.12, 4.274, 8.259], [8.546, 5.795, 5.342], [5.554, 3.08, 11.099], [6.053, 9.744, 11.804], [1.636, 7.568, 6.061], [8.008, 7.96, 11.259], [5.764, 4.244, 8.234], [6.917, 3.666, 10.376], [2.59, 3.383, 11.557], [8.265, 1.59, 6.17], [4.384, 8.201, 9.002], [1.079, 6.084, 10.987], [4.716, 2.481, 9.893], [7.76, 10.101, 9.922], [0.289, 7.352, 5.134], [3.415, 0.221, 5.995], [9.98, 6.057, 11.238], [3.527, 8.774, 10.279], [9.588, 9.929, 7.998], [7.768, 5.57, 12.554], [6.112, 1.98, 12.124], [2.274, 0.196, 14.257], [7.849, 1.303, 7.749], [10.303, 8.498, 8.048], [2.657, 5.803, 8.308], [1.515, 5.936, 9.444], [7.112, 9.356, 7.366], [8.732, 4.411, 6.161], [4.313, 8.902, 7.545], [8.168, 8.371, 5.133], [1.03, 1.742, 9.263], [1.89, 10.081, 11.768], [0.018, 8.252, 9.621], [4.19, 2.051, 7.685], [7.878, 3.098, 5.668], [4.277, 9.969, 17.823], [6.383, 3.672, 18.986], [0.732, 5.883, 20.255], [8.079, 8.486, 19.6], [0.805, 4.255, 23.866], [0.978, 3.233, 20.235], [4.306, 4.256, 23.866], [0.806, 9.504, 23.867], [9.558, 1.846, 21.857], [4.274, 0.574, 20.178], [0.404, 4.316, 16.581], [7.806, 9.503, 23.866], [9.15, 10.323, 14.495], [4.551, 4.757, 18.44], [6.281, 7.338, 19.722], [4.307, 9.504, 23.866], [2.423, 7.144, 19.681], [6.057, 9.821, 22.047], [6.054, 1.848, 21.857], [9.557, 9.821, 22.046], [5.842, 8.798, 18.447], [5.892, 0.878, 17.924], [0.715, 4.515, 18.611], [2.555, 8.354, 23.437], [4.303, 7.064, 23.804], [2.53, 5.504, 18.436], [9.557, 3.104, 23.439], [9.564, 6.099, 18.144], [4.307, 5.689, 22.336], [7.808, 4.254, 23.867], [7.809, 7.062, 23.807], [4.308, 1.814, 23.813], [9.646, 7.265, 19.779], [2.556, 4.573, 22.048], [0.754, 8.296, 19.446], [3.216, 8.431, 18.445], [9.557, 4.568, 22.044], [6.057, 3.104, 23.44], [9.557, 8.353, 23.438], [7.746, 0.974, 20.145], [0.806, 7.062, 23.811], [4.308, 0.442, 22.341], [2.55, 7.1, 21.853], [4.426, 6.277, 20.114], [0.807, 1.813, 23.812], [2.918, 0.851, 17.893], [7.845, 4.874, 18.233], [9.732, 2.704, 16.757], [2.558, 1.851, 21.858], [4.524, 4.471, 16.582], [9.82, 1.86, 19.769], [2.556, 3.106, 23.441], [0.81, 0.56, 20.222], [0.912, 2.394, 18.067], [2.399, 1.797, 19.622], [6.058, 4.571, 22.048], [6.057, 7.097, 21.855], [5.846, 1.862, 19.687], [7.802, 5.938, 20.2], [9.255, 3.62, 18.928], [10.01, 1.465, 15.294], [7.808, 0.439, 22.339], [0.806, 5.691, 22.337], [10.472, 0.811, 12.875], [9.214, 1.099, 17.979], [7.806, 1.812, 23.809], [0.808, 0.441, 22.34], [8.108, 3.928, 16.49], [7.809, 5.688, 22.337], [9.56, 7.096, 21.855], [6.056, 8.354, 23.436], [2.558, 9.825, 22.049], [6.151, 3.235, 14.855], [3.988, 3.082, 19.433], [7.697, 10.048, 18.076], [0.835, 9.777, 17.222], [5.297, 6.923, 15.561], [4.063, 9.452, 15.776], [9.774, 8.872, 13.343], [2.605, 2.752, 15.787], [9.55, 6.388, 14.966], [1.705, 4.747, 11.771], [6.214, 6.142, 18.079], [9.271, 3.09, 11.956], [10.49, 1.003, 10.199], [10.06, 9.581, 11.252]]}, "structure_after_r2SCAN": {"cell_angstrom": [10.5, 10.5, 29.0], "elements": "Si O Si O O O O O O Si O O O O Si Si O Si O Si O O O O Si O Si Si O O Si O O Si Si Si O O O Si O Si O O O Si Si Si Si O O O O O O O O O O O Si Si O O Si O O Si O O O O Hf O O O O O O O O O O O Hf Hf Hf O Hf O O O O O Hf Hf O O Hf O Hf O O O Hf O O O O Hf Hf O O Hf O O O O Hf Hf O O Hf Hf O O Hf O O Hf O O O Hf Hf O O O Hf O Hf O Hf O Rb O Y Rb Rb O O Rb Rb O O Rb O Y", "tags": "11101010110010101110000110000110000010011010110111100110111000100001110011112122211211121222111221212222121122212221211121121112211112211221222211111111111111", "positions_angstrom": [[6.096, 0.517, 12.774], [2.102, 2.659, 10.165], [2.766, 8.67, 11.683], [9.895, 1.526, 6.062], [4.189, 3.851, 11.758], [2.95, 8.216, 5.339], [3.614, 8.684, 13.1], [3.954, 6.67, 8.764], [7.422, 0.429, 13.632], [1.567, 0.757, 12.862], [7.539, 0.433, 5.293], [5.524, 9.154, 5.264], [1.787, 7.373, 11.694], [8.316, 4.594, 7.705], [6.842, 8.952, 10.635], [4.426, 3.384, 8.587], [8.705, 9.477, 16.073], [7.211, 4.604, 8.961], [2.272, 2.228, 12.666], [0.412, 2.685, 6.604], [1.203, 8.597, 7.251], [1.874, 0.763, 8.229], [1.94, 2.366, 6.188], [7.704, 5.932, 9.756], [8.307, 6.333, 11.254], [10.326, 4.081, 6.039], [7.068, 9.426, 5.734], [8.041, 10.284, 8.334], [0.317, 2.795, 8.233], [5.896, 8.225, 9.583], [3.706, 9.884, 14.262], [9.375, 7.399, 7.285], [2.1, 6.208, 6.834], [9.219, 7.242, 5.667], [4.06, 9.236, 5.994], [2.875, 1.327, 7.039], [4.76, 0.488, 13.677], [3.12, 4.274, 8.259], [8.546, 5.795, 5.342], [5.557, 3.105, 11.103], [5.998, 9.774, 11.734], [1.636, 7.568, 6.061], [8.0, 7.996, 11.221], [5.764, 4.244, 8.234], [6.922, 3.7, 10.389], [2.581, 3.379, 11.531], [8.265, 1.59, 6.17], [4.386, 8.197, 8.997], [1.064, 6.075, 10.977], [4.756, 2.474, 9.883], [7.745, 10.125, 9.911], [0.289, 7.352, 5.134], [3.415, 0.221, 5.995], [9.966, 6.071, 11.234], [3.528, 8.769, 10.261], [9.588, 9.929, 7.998], [7.714, 5.667, 12.537], [6.124, 2.01, 12.132], [2.249, 0.155, 14.236], [7.849, 1.303, 7.749], [10.303, 8.498, 8.048], [2.657, 5.803, 8.308], [1.51, 5.927, 9.436], [7.112, 9.356, 7.366], [8.732, 4.411, 6.161], [4.313, 8.902, 7.545], [8.168, 8.371, 5.133], [1.032, 1.748, 9.263], [1.913, 10.072, 11.729], [0.017, 8.228, 9.609], [4.19, 2.051, 7.685], [7.878, 3.098, 5.668], [4.39, 10.116, 17.763], [6.486, 3.787, 18.721], [0.824, 5.999, 20.052], [8.175, 8.593, 19.486], [0.908, 4.38, 23.664], [1.08, 3.386, 20.014], [4.41, 4.38, 23.664], [0.91, 9.629, 23.665], [9.662, 1.971, 21.655], [4.384, 0.688, 19.936], [0.503, 4.445, 16.346], [7.91, 9.628, 23.664], [9.16, 10.357, 14.407], [4.642, 4.896, 18.24], [6.37, 7.452, 19.54], [4.411, 9.629, 23.665], [2.512, 7.258, 19.514], [6.161, 9.946, 21.845], [6.158, 1.973, 21.655], [9.661, 9.946, 21.844], [5.964, 8.958, 18.342], [6.04, 1.018, 17.753], [0.814, 4.664, 18.381], [2.659, 8.478, 23.236], [4.407, 7.189, 23.602], [2.627, 5.66, 18.217], [9.661, 3.229, 23.237], [9.668, 6.232, 17.929], [4.41, 5.814, 22.134], [7.912, 4.38, 23.665], [7.912, 7.187, 23.605], [4.412, 1.939, 23.612], [9.748, 7.379, 19.586], [2.66, 4.698, 21.846], [0.84, 8.406, 19.234], [3.311, 8.635, 18.415], [9.661, 4.693, 21.842], [6.16, 3.229, 23.238], [9.661, 8.478, 23.236], [7.859, 1.112, 19.954], [0.91, 7.187, 23.609], [4.412, 0.567, 22.139], [2.654, 7.224, 21.651], [4.52, 6.387, 19.926], [0.911, 1.938, 23.611], [3.077, 1.059, 17.646], [7.936, 5.042, 18.03], [9.781, 2.873, 16.57], [2.662, 1.976, 21.657], [4.592, 4.521, 16.402], [9.932, 2.018, 19.576], [2.66, 3.231, 23.24], [0.928, 0.717, 20.005], [1.021, 2.551, 17.846], [2.504, 1.956, 19.392], [6.162, 4.696, 21.847], [6.161, 7.222, 21.653], [5.952, 2.022, 19.51], [7.895, 6.041, 19.989], [9.347, 3.759, 18.694], [9.797, 1.679, 15.047], [7.912, 0.564, 22.138], [0.91, 5.816, 22.135], [10.497, 0.789, 12.831], [9.33, 1.248, 17.782], [7.91, 1.937, 23.607], [0.912, 0.566, 22.138], [8.186, 4.129, 16.272], [7.912, 5.813, 22.136], [9.664, 7.222, 21.653], [6.16, 8.479, 23.235], [2.661, 9.95, 21.848], [6.155, 2.562, 15.491], [4.114, 3.236, 19.291], [7.833, 10.171, 18.004], [0.98, 9.929, 17.049], [5.555, 6.704, 15.028], [4.148, 9.455, 15.722], [9.753, 8.884, 13.26], [2.642, 2.935, 15.515], [9.66, 6.519, 14.889], [1.674, 4.728, 11.755], [6.289, 6.286, 17.862], [9.169, 3.168, 12.349], [10.494, 1.009, 10.19], [10.047, 9.597, 11.207]]}, "run_times": ["melt and quench of 2 cells with the learned potential PET-MAD, 64 runs (158 atoms): 3,027 to 5,849 s each on 4 vCPUs (AMD EPYC).", "r²SCAN relaxation, 123 runs (158 atoms): 144 to 1,060 s each on 16 vCPUs (AMD EPYC, Intel Xeon).", "HSE06 single point, 4 runs (158 atoms): 428 to 952 s each on 16 vCPUs (AMD EPYC, Intel Xeon)."]}